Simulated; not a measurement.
{"series": "On fluorinated bixbyite In₂O₃(111), with 3.4 F per nm², one In atom takes one H after another", "what_changes": "their number", "about": "These values are gathered from the members' own records, and the series may have further members that aren't given here. A pair of members is compared in the methods that have both. The methods disagree on it if two put it in opposite orders, each by more than any stated margin, and it's otherwise too close to tell if one is within that margin. Signs are counted likewise. A percentage is null where the mean size is within the margin. Agreement between methods doesn't show that they're right.", "quantities": [{"quantity": "the energy to take up the last ligand from its acid, in eV", "methods_and_checks": ["A model of a step in thermal atomic layer etching. Materials and reagents are varied systematically, so this pair needn't be a known or workable etch. Each value is the energy of its equation's right side less the left, so a large positive one is a very unfavourable step. What isn't in square brackets is a gas. Each gas is the one written molecule, though some would condense or form dimers, as those of Al and Ga do strongly. Plane-wave PAW DFT, with no zero-point terms. Learned potentials proposed the structures, r²SCAN+rVV10 converged them, and any other method is a single point on those. RPBE has no dispersion term, so can put a state that dispersion binds, as it does a large adsorbed molecule, far too high. This sort missed our check against the temperatures at which chlorosilanes and TiCl₄ begin to etch fluoride powders, which tests only an order. Over 17 cases, the energy of an atom's whole removal from one flat face in r²SCAN+rVV10 put 28 of 38 like pairs (74%) in the measured order, where the mark was 75% and chance gives 50%. Those cases rest on seven slabs, and no other ligand or sort of surface was tested. With two or more ligands on the atom, one search alone can miss a far lower form. "], "members": [{"member": "1", "note": "[surface] + H₂ → [In with 1 H] + HF. By a learned potential, the surface with 1 H on its In atom and 1 F fewer is metastable by about 2.0 eV.", "r²SCAN+rVV10": 1.66, "HSE06-D3(BJ)": 1.39, "rev-vdW-DF2": 1.45, "RPBE": 1.26, "ωB97M-V": 1.6}, {"member": "2", "note": "[In with 1 H] + H₂ → [In with 2 H] + HF. By a learned potential, the surface with 2 H on its In atom and 2 F fewer is metastable by about 2.6 eV.", "r²SCAN+rVV10": 1.67, "HSE06-D3(BJ)": 1.38, "rev-vdW-DF2": 1.47, "RPBE": 1.27, "ωB97M-V": 1.61}, {"member": "3", "note": "[In with 2 H] + H₂ → [In with 3 H] + HF. By a learned potential, the surface with 3 H on its In atom and 3 F fewer is metastable by about 2.7 eV.", "r²SCAN+rVV10": 1.65, "HSE06-D3(BJ)": 1.35, "rev-vdW-DF2": 1.45, "RPBE": 1.26, "ωB97M-V": 1.58}], "agreement": {"margin": 0.03, "all methods but RPBE": {"on_each_member's_sign": {"agree": 3, "disagree": 0}, "on_each_pair's_order": {"agree": 0, "disagree": 0, "too_close_to_tell": 3}}, "all methods": {"on_each_member's_sign": {"agree": 3, "disagree": 0}, "on_each_pair's_order": {"agree": 0, "disagree": 0, "too_close_to_tell": 3}}, "HSE06-D3(BJ) against r²SCAN+rVV10": {"on_each_member's_sign": {"agree": 3, "disagree": 0}, "on_each_pair's_order": {"agree": 0, "disagree": 0, "too_close_to_tell": 3}, "mean_difference": -0.287, "mean_absolute_difference_as_percent_of_the_mean_size": 17.3, "mean_absolute_difference_in_changes_between_members_as_percent_of_their_mean_size": null}, "rev-vdW-DF2 against r²SCAN+rVV10": {"on_each_member's_sign": {"agree": 3, "disagree": 0}, "on_each_pair's_order": {"agree": 0, "disagree": 0, "too_close_to_tell": 3}, "mean_difference": -0.203, "mean_absolute_difference_as_percent_of_the_mean_size": 12.2, "mean_absolute_difference_in_changes_between_members_as_percent_of_their_mean_size": null}, "ωB97M-V against r²SCAN+rVV10": {"on_each_member's_sign": {"agree": 3, "disagree": 0}, "on_each_pair's_order": {"agree": 0, "disagree": 0, "too_close_to_tell": 3}, "mean_difference": -0.0633, "mean_absolute_difference_as_percent_of_the_mean_size": 3.8, "mean_absolute_difference_in_changes_between_members_as_percent_of_their_mean_size": null}, "RPBE against r²SCAN+rVV10": {"on_each_member's_sign": {"agree": 3, "disagree": 0}, "on_each_pair's_order": {"agree": 0, "disagree": 0, "too_close_to_tell": 3}, "mean_difference": -0.397, "mean_absolute_difference_as_percent_of_the_mean_size": 23.9, "mean_absolute_difference_in_changes_between_members_as_percent_of_their_mean_size": null}}}, {"quantity": "the energy for the atom to leave with its ligands, in eV", "methods_and_checks": ["A model of a step in thermal atomic layer etching. Materials and reagents are varied systematically, so this pair needn't be a known or workable etch. Each value is the energy of its equation's right side less the left, so a large positive one is a very unfavourable step. What isn't in square brackets is a gas. Each gas is the one written molecule, though some would condense or form dimers, as those of Al and Ga do strongly. Plane-wave PAW DFT, with no zero-point terms. Learned potentials proposed the structures, r²SCAN+rVV10 converged them, and any other method is a single point on those. RPBE has no dispersion term, so can put a state that dispersion binds, as it does a large adsorbed molecule, far too high. This sort missed our check against the temperatures at which chlorosilanes and TiCl₄ begin to etch fluoride powders, which tests only an order. Over 17 cases, the energy of an atom's whole removal from one flat face in r²SCAN+rVV10 put 28 of 38 like pairs (74%) in the measured order, where the mark was 75% and chance gives 50%. Those cases rest on seven slabs, and no other ligand or sort of surface was tested. With two or more ligands on the atom, one search alone can miss a far lower form. "], "members": [{"member": "1", "note": "[In with 1 H] → [vacancy] + InHF₂. By a learned potential, the surface with 1 H on its In atom and 1 F fewer is metastable by about 2.0 eV.", "r²SCAN+rVV10": 5.07, "HSE06-D3(BJ)": 4.7, "rev-vdW-DF2": 4.12, "RPBE": 2.65, "ωB97M-V": 5.04}, {"member": "2", "note": "[In with 2 H] → [vacancy] + InH₂F. By a learned potential, the surface with 2 H on its In atom and 2 F fewer is metastable by about 2.6 eV.", "r²SCAN+rVV10": 3.89, "HSE06-D3(BJ)": 3.64, "rev-vdW-DF2": 3.12, "RPBE": 1.81, "ωB97M-V": 3.82}, {"member": "3", "note": "[In with 3 H] → [vacancy] + InH₃. By a learned potential, the surface with 3 H on its In atom and 3 F fewer is metastable by about 2.7 eV.", "r²SCAN+rVV10": 2.99, "HSE06-D3(BJ)": 2.84, "rev-vdW-DF2": 2.42, "RPBE": 1.24, "ωB97M-V": 2.85}], "agreement": {"margin": 0.03, "all methods but RPBE": {"on_each_member's_sign": {"agree": 3, "disagree": 0}, "on_each_pair's_order": {"agree": 3, "disagree": 0}}, "all methods": {"on_each_member's_sign": {"agree": 3, "disagree": 0}, "on_each_pair's_order": {"agree": 3, "disagree": 0}}, "HSE06-D3(BJ) against r²SCAN+rVV10": {"on_each_member's_sign": {"agree": 3, "disagree": 0}, "on_each_pair's_order": {"agree": 3, "disagree": 0}, "mean_difference": -0.257, "mean_absolute_difference_as_percent_of_the_mean_size": 6.4, "mean_absolute_difference_in_changes_between_members_as_percent_of_their_mean_size": 10.6}, "rev-vdW-DF2 against r²SCAN+rVV10": {"on_each_member's_sign": {"agree": 3, "disagree": 0}, "on_each_pair's_order": {"agree": 3, "disagree": 0}, "mean_difference": -0.763, "mean_absolute_difference_as_percent_of_the_mean_size": 19.2, "mean_absolute_difference_in_changes_between_members_as_percent_of_their_mean_size": 18.3}, "ωB97M-V against r²SCAN+rVV10": {"on_each_member's_sign": {"agree": 3, "disagree": 0}, "on_each_pair's_order": {"agree": 3, "disagree": 0}, "mean_difference": -0.08, "mean_absolute_difference_as_percent_of_the_mean_size": 2.0, "mean_absolute_difference_in_changes_between_members_as_percent_of_their_mean_size": 5.3}, "RPBE against r²SCAN+rVV10": {"on_each_member's_sign": {"agree": 3, "disagree": 0}, "on_each_pair's_order": {"agree": 3, "disagree": 0}, "mean_difference": -2.08, "mean_absolute_difference_as_percent_of_the_mean_size": 52.3, "mean_absolute_difference_in_changes_between_members_as_percent_of_their_mean_size": 32.2}}}, {"quantity": "the energy of the whole removal from this site, in eV", "methods_and_checks": ["A model of a step in thermal atomic layer etching. Materials and reagents are varied systematically, so this pair needn't be a known or workable etch. Each value is the energy of its equation's right side less the left, so a large positive one is a very unfavourable step. What isn't in square brackets is a gas. Each gas is the one written molecule, though some would condense or form dimers, as those of Al and Ga do strongly. Plane-wave PAW DFT, with no zero-point terms. Learned potentials proposed the structures, r²SCAN+rVV10 converged them, and any other method is a single point on those. RPBE has no dispersion term, so can put a state that dispersion binds, as it does a large adsorbed molecule, far too high. This sort missed our check against the temperatures at which chlorosilanes and TiCl₄ begin to etch fluoride powders, which tests only an order. Over 17 cases, the energy of an atom's whole removal from one flat face in r²SCAN+rVV10 put 28 of 38 like pairs (74%) in the measured order, where the mark was 75% and chance gives 50%. Those cases rest on seven slabs, and no other ligand or sort of surface was tested. With two or more ligands on the atom, one search alone can miss a far lower form. "], "members": [{"member": "1", "note": "[surface] + H₂ → [vacancy] + InHF₂ + HF.", "r²SCAN+rVV10": 6.73, "HSE06-D3(BJ)": 6.09, "rev-vdW-DF2": 5.58, "RPBE": 3.91, "ωB97M-V": 6.65}, {"member": "2", "note": "[surface] + 2 H₂ → [vacancy] + InH₂F + 2 HF.", "r²SCAN+rVV10": 7.23, "HSE06-D3(BJ)": 6.4, "rev-vdW-DF2": 6.04, "RPBE": 4.34, "ωB97M-V": 7.03}, {"member": "3", "note": "[surface] + 3 H₂ → [vacancy] + InH₃ + 3 HF.", "r²SCAN+rVV10": 7.97, "HSE06-D3(BJ)": 6.96, "rev-vdW-DF2": 6.8, "RPBE": 5.03, "ωB97M-V": 7.65}], "agreement": {"margin": 0.03, "all methods but RPBE": {"on_each_member's_sign": {"agree": 3, "disagree": 0}, "on_each_pair's_order": {"agree": 3, "disagree": 0}}, "all methods": {"on_each_member's_sign": {"agree": 3, "disagree": 0}, "on_each_pair's_order": {"agree": 3, "disagree": 0}}, "HSE06-D3(BJ) against r²SCAN+rVV10": {"on_each_member's_sign": {"agree": 3, "disagree": 0}, "on_each_pair's_order": {"agree": 3, "disagree": 0}, "mean_difference": -0.827, "mean_absolute_difference_as_percent_of_the_mean_size": 11.3, "mean_absolute_difference_in_changes_between_members_as_percent_of_their_mean_size": 29.8}, "rev-vdW-DF2 against r²SCAN+rVV10": {"on_each_member's_sign": {"agree": 3, "disagree": 0}, "on_each_pair's_order": {"agree": 3, "disagree": 0}, "mean_difference": -1.17, "mean_absolute_difference_as_percent_of_the_mean_size": 16.0, "mean_absolute_difference_in_changes_between_members_as_percent_of_their_mean_size": 3.2}, "ωB97M-V against r²SCAN+rVV10": {"on_each_member's_sign": {"agree": 3, "disagree": 0}, "on_each_pair's_order": {"agree": 3, "disagree": 0}, "mean_difference": -0.2, "mean_absolute_difference_as_percent_of_the_mean_size": 2.7, "mean_absolute_difference_in_changes_between_members_as_percent_of_their_mean_size": 19.4}, "RPBE against r²SCAN+rVV10": {"on_each_member's_sign": {"agree": 3, "disagree": 0}, "on_each_pair's_order": {"agree": 3, "disagree": 0}, "mean_difference": -2.88, "mean_absolute_difference_as_percent_of_the_mean_size": 39.4, "mean_absolute_difference_in_changes_between_members_as_percent_of_their_mean_size": 9.7}}}]}